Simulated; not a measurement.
{"formula": "BaTi5O11", "space_group": "P2_1/c", "property": "point defect", "of": {"defect": "N on O's site", "site": ["O", "4e", 0.4799, 0.2412, 0.2428]}, "method": {"name": "r²SCAN supercell at one k-point, searched from several starting structures in PBEsol, relaxed in VASP, given its energies by single points in our DFT code, corrected for its size, and set against HSE06's band edges, with VASP's changes of energy in a larger supercell of 272 atoms", "program": "VASP 6.6.1 for the supercells' structures, with our DFT code for their energies, our DFT code for the band edges and the permittivity, and pydefect 0.10.1 for the correction", "known_error": "Twenty-four acceptors' levels were 0.26 eV from measured ones on average, and mostly too deep; formation energies were 0.5 eV off for Schottky and Frenkel pairs, nearly all in halides, and a like calculation of neutral oxygen vacancies was 0.8 eV off; those tests had no larger supercell, with which 21 acceptors' error fell from 0.22 to 0.16 eV. All those tests but the oxygen vacancies' had VASP's energies for the supercells, and not our DFT code's. The cells weren't relaxed again in our DFT code, which would usually change the energies only slightly. A capture's relaxation and emission peak are more sensitive to that."}, "notes": ["The remaining notes are on the crystal's structure and ground state.", "In a wide-gap oxide of Ti, V, Nb, Ta, Mo or W, the gap in r²SCAN is typically 0 to 15% below the measured edge of absorption, by our tests."], "structure": {"cell": {"a": 7.545, "b": 14.091, "c": 9.939, "beta": 130.28}, "sites": [["Ba", "4e", 0.0344, 0.0823, 0.2346], ["Ti", "4e", 0.0239, 0.661, 0.6559], ["Ti", "4e", 0.2395, 0.1758, 0.6894], ["Ti", "4e", 0.295, 0.6611, 0.0512], ["Ti", "4e", 0.4764, 0.5095, 0.7314], ["Ti", "4e", 0.4906, 0.1743, 0.07], ["O", "4e", 0.0195, 0.6037, 0.84], ["O", "4e", 0.0123, 0.7477, 0.0063], ["O", "4e", 0.2114, 0.5716, 0.6713], ["O", "4e", 0.2346, 0.2394, 0.8709], ["O", "4e", 0.2474, 0.0871, 0.0254], ["O", "4e", 0.2666, 0.7412, 0.8749], ["O", "4e", 0.2809, 0.0833, 0.5835], ["O", "4e", 0.2991, 0.5909, 0.2281], ["O", "4e", 0.4799, 0.2412, 0.2428], ["O", "4e", 0.4988, 0.0979, 0.9119], ["O", "4e", 0.5063, 0.5745, 0.1065]], "relaxed_in": "r²SCAN", "starting_structure": "a measured one from the Crystallography Open Database"}, "values": {"host_band_gap_eV": 4.29, "stable_charges": [3, 2, 1, -1], "further_charges_may_be_stable": true, "transition_levels": [{"charges": "+3/+2", "above_valence_band_eV": 1.96, "below_conduction_band_eV": 2.32}, {"charges": "+2/+1", "above_valence_band_eV": 2.05, "below_conduction_band_eV": 2.24}, {"charges": "+1/-1", "above_valence_band_eV": 2.11, "below_conduction_band_eV": 2.18}], "formation_energy_with_fermi_level_at_valence_band_top_eV": {"+3": -3.81, "+2": -1.85, "+1": 0.2, "0": 2.48, "-1": 4.42}, "formation_energy_with_fermi_level_in_mid_gap_eV": 2.27, "growth_for_these_energies": {"favours_the_defect": "most", "chemical_potentials_from_elements_at_0_K_eV": {"N": -1.03, "O": -3.56}, "in_equilibrium_with": ["N₂ gas at 1000 K and 1 bar", "solid TiO₂ from the Materials Project", "solid TiN from the Materials Project"]}, "unpaired_electrons": {"+3": 0, "+2": 1, "+1": 0, "-1": 0}, "capture_of_a_carrier": {"charge_before": 0, "captures": "electron", "zero_phonon_line_eV": 2.35, "relaxation_energy_eV": 1.2, "mean_phonon_energy_meV": 62, "huang_rhys_factor": 19.3, "classical_barrier_to_nonradiative_capture_eV": 0.28, "emission_peak_if_radiative_eV": 1.15, "emission_width_at_300_K_eV": 0.7}}, "ground_state": {"method": "r²SCAN", "program": "our DFT code", "energy_above_hull_meV_per_atom": 1, "magnetic_order": "none"}, "notes_on_the_results": {"notes": ["Charges from +3 to −1 were calculated, in a supercell of 136 atoms whose images lie 9.9 Å apart. There, at one mean-value k-point, away from Γ, VASP relaxed 108 defect structures with PBEsol, and then, with r²SCAN, the best at each charge that the defect held. A relaxation stops, often at its first step in the second functional, once it is predicted to gain under 4 meV more in the first or 8 meV in the second, and that gain is counted. One that runs out of steps may have up to 50 meV left. The size correction (after Kumagai and Oba) uses a static permittivity of 41 to 60 by axis. Each of three sites of O had its own search through the charges. The numbers here are for the site O9, on which the defect costs least in r²SCAN, to within 0.05 eV, at a charge of +1. Of the eleven sites that O has, only three were calculated.", "Aligned by the mean electrostatic potential, HSE06's valence-band top lies 0.66 eV below r²SCAN's, and its conduction-band bottom 0.51 eV above r²SCAN's, whose gap is 3.12 eV with the supercell's settings. Unless it is said below, a deep level stays put while those edges move, so its depth changes by that edge's shift.", "The formation energies and levels are from single points in our DFT code with r²SCAN, at the same k-point, on the structures that VASP relaxed: the perfect cell's and the defect's at charges of +3, +2, +1, 0 and −1, and also as the trapped hole distorts it. The elements' energies are our DFT code's too, as the chemical potentials are. The structures, the spins, the orbitals that decide which states count, the changes in the larger supercell and the relaxation that follows a capture are VASP's. So are r²SCAN's own gap and band edges above, and the energy by which the perfect crystal traps a carrier, which therefore compares only roughly with the energies here. Any other structure's energy is VASP's, plus the two codes' difference at the nearest of those charges.", "With r²SCAN, VASP also relaxed the states that are stable or nearly so in a larger supercell, of 272 atoms whose images lie 15.3 Å apart, and corrected them likewise. That changed their energies by −0.01 eV at +3, −0.01 eV at +2, −0.02 eV at +1, 0.00 eV at 0 and +0.01 eV at −1. The results include those changes, while the structures, the relaxation that follows a capture and any other state's energy are the first cell's. Counting from the valence-band top, the first cell alone gave (+3/+2) at 1.96 eV; (+2/+1) at 2.05 eV; (+1/−1) at 2.10 eV.", "The level (+1/−1) takes more than one electron at once (negative U), and there the charge 0 lies 0.17 eV higher.", "At a charge of −1, it has 3 Ti at 1.88 to 1.92 Å, where O had 3 Ti at 1.92 to 2.01 Å. At a charge of +1, it has 1 O at 1.45 Å and 3 Ti at 2.01 to 2.13 Å, where O had 3 Ti at 1.92 to 2.01 Å, and lies 0.5 Å off the site, and one O atom has moved 0.9 Å towards the defect's site. At a charge of +2, with one unpaired electron and 79% of the atoms' spin on one N and one O, it has 1 O at 1.34 Å and 2 Ti at 2.10 Å, where O had 3 Ti at 1.92 to 2.01 Å (of which 1 Ti is now 2.37 Å away), and lies 0.6 Å off the site, and one O atom has moved 1.0 Å towards the defect's site. At a charge of +3, it has 2 O at 1.42 to 1.45 Å, where O had 3 Ti at 1.92 to 2.01 Å (of which 3 Ti are now 2.24 to 2.40 Å away), and lies 1.1 Å off the site.", "These energies put the crystal 1 meV per atom above its competing phases of other formulas, which is within the functional's error, so it is taken as level with them, which narrows the chemical potentials' range or fixes them.", "At a charge of 0 the defect can capture an electron from the conduction-band bottom, which frees 2.35 eV. The atoms then move, by 2.1 amu^½ Å in mass-weighted distance, and give 1.20 eV to phonons, so the emission peaks at 1.15 eV. Of that relaxation, 0.27 eV is the correction for the cell's size, mostly for the ions' polarisation beyond it. The motion and its forces are only those within the cell. By the forces that set off that motion, the phonons' mean energy is 62 meV, and so the Huang–Rhys factor is 19. That makes the band 0.64 eV wide at half its height in the cold, and 0.70 eV at 300 K. The two states' parabolas cross 0.28 eV up, which is the classical barrier to capture without light. Any error in HSE06's gap passes into these energies. This capture is at the level (0/−1), 1.93 eV above the valence-band top and 2.35 eV below the conduction-band bottom. That isn't among the levels above, since the state at a charge of 0 misses being stable by 0.17 eV where it comes nearest. In that state, with one unpaired electron and 66% of the atoms' spin on one N, it has 3 Ti at 2.01 to 2.05 Å, where O had 3 Ti at 1.92 to 2.01 Å. Stiff modes rule the phonons' mean energy, so the Huang–Rhys factor is a lower bound. The electron is taken from its band's edge, though by this method it first traps itself in this crystal, by 0.36 eV, which would lower the zero-phonon line by as much. In our tests in GaN, this method's emission peaks were 0.15 to 0.9 eV too low.", "The levels on the other sites are only for information, and are from r²SCAN's energies in the first supercell, counted from HSE06's valence-band top. On O8 it costs 0.09 eV less in mid-gap, and has (+3/−1) at 1.95 eV. On O3 it costs 0.16 eV more in mid-gap, and has (+3/+2) at 1.82 eV; (+2/−1) at 2.13 eV.", "N₂ and O₂ are taken as no richer than at 1000 K and 1 bar, and all else is at 0 K. With the Fermi level less than 1.27 eV above the valence-band top its energy is below zero, so it would form until it had pushed the Fermi level back.", "The charge +2 is stable by only 0.04 eV, which is within this method's error, so it may not be stable at all. No charge more positive than +3 was calculated, though it may reach one, so a level may be missing, and the formation energy too high. Only the nearest neighbours are listed, so longer bonds may be left out. An element's sites are numbered in the order in which the structure lists them. In such a compound of Ti, HSE06's gap may be too wide as well as too narrow, and the levels' depths err with it. The edges' error also passes into the formation energies of charged states, and of those with a shallow or localised carrier."]}, "run_times": {"this_property": ["Our DFT code, r²SCAN single point, 8 runs: from 27 s (68 atoms, 12 k-points) to 5.5 min (136 atoms, 1 k-point, spin-polarised, charged cell) on 4 vCPUs (Intel Xeon), summing to 18 min.", "Our DFT code, HSE06 single point with band energies (68 atoms, 8 k-points, bands at 4 k-points): 9.8 min on 32 vCPUs (Intel Xeon).", "Our DFT code, r²SCAN single point with band energies, 2 runs (68 atoms, 24 k-points): 56 s (bands at 4 k-points) and 91 s (bands at 12 k-points) on 4 vCPUs.", "Our DFT code, r²SCAN DFPT Γ-point phonons, permittivity and Born charges with their ground state (68 atoms, 12 k-points, further k-points of its own for the field's response): 8.8 min on 16 vCPUs (AMD EPYC).", "pydefect, finite-size charge corrections, 136 runs: 2 to 11 s each on 4 vCPUs, summing to 7.5 min.", "Its runs, timed or not, include those on the perfect crystal, and any on an element, but not those behind its hull of competing phases."]}}